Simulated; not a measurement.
{"subject": "Segregation of Ni in place of Si to the coincidence interface of Si-terminated NiSi2(111) with Si-terminated 3C-SiC(111)", "series": ["Guests in place of Si at the coincidence interface of Si-terminated NiSi2(111) with Si-terminated 3C-SiC(111), in which the guest changes", "Ni in place of Si at the interfaces of NiSi2 (fluorite), in which the other material or the faces that meet changes"], "method": "Plane-wave PAW r²SCAN, at a cutoff of 480 eV, with no spin–orbit coupling, zero-point energy or entropy. The periodic cell has 212 sites and one guest for every 1.13 nm² of the interface, 11.4 Å from its images. Its size is fixed, and its second interface, whose atoms are held, is 12.8 Å away across the NiSi2. The learned potential PET-MAD proposed forms at the interface from 59 starts. r²SCAN relaxed 7 of those forms, mostly the likeliest to be lowest. The perfect crystal, in a cell of 96 sites, was searched likewise. A guest beside a vacancy wasn't tried, and a large one may lie lower there. Nor was it tried on the sites of the SiC or inside that, where it may lie lower. Relaxations ran to 0.015 eV/Å, looser than the program's default, on 4 k-points with a Gaussian smearing of 0.25 eV. Each energy is a single point on 24 k-points, at a smearing of 0.15 eV, with a search for lower electronic states, extrapolated to no smearing. In those the program solves a few k-points and interpolates to the rest, which isn't its default, and the search's trials take a coarser mesh. The other cells' meshes are about as dense. The other methods are such single points on r²SCAN's lowest structures, scaled to their own volume of NiSi2: PBEsol (390 eV, lengths × 1.0007) and RPBE (390 eV, lengths × 1.0174). Neighbours are an element's atoms up to 1.25 times as far as its nearest. A segregation energy is a form's energy less that of the guest's lowest form in the perfect crystal, so a negative one means that the interface binds it. Whether the guest would dissolve or precipitate isn't tested.", "known_errors": "In our tests on 6 cases at interfaces, twice the area moved the lowest segregation energy by 0.04 eV on average (8% of the mean size, and at most 0.11 eV), and the change in the work of separation by 0.07 eV on average (8% of the mean size, and at most 0.18 eV). Harder searches on other potentials found a form over 0.05 eV lower, in the bulk or at the interface, in none of 20 random cases, and on the faces in 4 of 20. None of those tests had a compound wire or SiO2. ", "lab_check": "Too few measurements could be compared to pass or fail our segregation energies at interfaces. Against the only one, a loosely measured enthalpy at Al's interface with Al₂O₃, r²SCAN bound the guest too weakly, by 57% of the measured size.", "clean_interface": {"method": "r²SCAN", "surface_cells_of_wire_and_partner": [9, 13], "angle_between_their_shortest_lattice_vectors_deg": 13.9, "wire_strain_percent": 0, "partner_principal_strains_percent": [2.9, 2.9], "wire_thickness_A": 12.8, "partner_thickness_A": 10.1, "wire_atoms_in_a_full_layer": 27, "wire_atoms_added_at_the_interface": 0, "wires_outer_layers": [{"atoms": 27, "spacing_from_the_partners_first_layer_A": 2.88}], "pairs_across_the_interface": {"Ni-C": {"shortest_A": 3.58}, "Ni-Si": {"shortest_A": 2.62, "within_2.82_A": {"pairs_per_nm2": 2.7, "mean_A": 2.62}}, "Si-C": {"shortest_A": 3.05}, "Si-Si": {"shortest_A": 2.33, "within_2.66_A": {"pairs_per_nm2": 8.8, "mean_A": 2.41}}}, "a_layer_of_the_wire": "It has 3 planes, over which its values are means. The outermost plane is 2.20 Å from the partner's first layer.", "work_of_separation_J_m2": 2.63, "work_of_adhesion_against_a_perfect_face_J_m2": 2.63, "work_of_parting_one_layer_within_the_wire_J_m2": 2.3, "found_by": "learned potentials' searches over translations and the number of the wire's formula units, with the lowest forms relaxed in r²SCAN. The orientation and termination were chosen, and the interface was kept sharp."}, "in_the_perfect_crystal": [{"form": "in place of Si", "r²SCAN": {"site_without_the_guest": {"neighbours": "4 Ni at a mean 2.33 Å and 6 Si at a mean 2.69 Å", "Voronoi_volume_A3": 14.0}, "guest_to_neighbours_A": {"Ni": [2.49, 2.49, 2.5, 2.5], "Si": [2.53, 2.54, 2.54, 2.54, 2.54, 2.54]}, "guest_Voronoi_volume_A3": 13.4, "largest_move_of_the_host_A": 0.16, "guest_Bader_charge_e": -0.08}}], "at_the_interface": [{"form": "in place of Si, 2.6 Å from the plane", "such_places_per_nm2": 2.65, "r²SCAN": {"site_without_the_guest": {"neighbours": "4 Ni at a mean 2.33 Å and 6 Si at a mean 2.68 Å", "Voronoi_volume_A3": 13.7}, "guest_to_neighbours_A": {"Si": [2.28, 2.33, 2.42, 2.44, 2.75, 2.84], "Ni": [2.45, 2.5, 2.54, 2.56]}, "guest_Voronoi_volume_A3": 12.9, "largest_move_of_the_host_A": 0.41, "guest_Bader_charge_e": -0.21, "segregation_energy_eV": 0.48}}, {"form": "in place of Si, 2.5 Å from the plane", "such_places_per_nm2": 2.65, "r²SCAN": {"site_without_the_guest": {"neighbours": "4 Ni at a mean 2.35 Å and 6 Si at a mean 2.67 Å", "Voronoi_volume_A3": 13.7}, "guest_to_neighbours_A": {"Si": [2.33, 2.37, 2.38, 2.64, 2.65, 2.68], "Ni": [2.46, 2.48, 2.48, 2.61]}, "guest_Voronoi_volume_A3": 12.9, "largest_move_of_the_host_A": 0.21, "guest_Bader_charge_e": -0.17, "segregation_energy_eV": 0.52}}, {"form": "in place of Si, 2.4 Å from the plane", "such_places_per_nm2": 0.88, "r²SCAN": {"site_without_the_guest": {"neighbours": "4 Ni at a mean 2.33 Å and 6 Si at a mean 2.70 Å", "Voronoi_volume_A3": 14.0}, "guest_to_neighbours_A": {"Si": [2.42, 2.42, 2.42, 2.57, 2.57, 2.57], "Ni": [2.42, 2.52, 2.53, 2.53]}, "guest_Voronoi_volume_A3": 12.8, "largest_move_of_the_host_A": 0.24, "guest_Bader_charge_e": -0.16, "segregation_energy_eV": 0.55}}, {"form": "in place of Si, 1.1 Å from the plane", "such_places_per_nm2": 0.88, "r²SCAN": {"site_without_the_guest": {"neighbours": "3 Ni at a mean 2.31 Å and 4 Si at a mean 2.39 Å", "Voronoi_volume_A3": 13.5}, "guest_to_neighbours_A": {"Si": [2.23, 2.25, 2.25, 2.25], "Ni": [2.39, 2.39, 2.39]}, "guest_Voronoi_volume_A3": 12.9, "largest_move_of_the_host_A": 0.16, "guest_Bader_charge_e": -0.6, "segregation_energy_eV": 0.67}}, {"form": "in place of Si, 2.7 Å from the plane (the tightest site)", "such_places_per_nm2": 0.88, "r²SCAN": {"site_without_the_guest": {"neighbours": "4 Ni at a mean 2.28 Å and 6 Si at a mean 2.65 Å", "Voronoi_volume_A3": 13.2}, "guest_to_neighbours_A": {"Ni": [2.38, 2.38, 2.39, 2.48], "Si": [2.43, 2.44, 2.44, 2.57, 2.57, 2.57]}, "guest_Voronoi_volume_A3": 12.6, "largest_move_of_the_host_A": 0.16, "guest_Bader_charge_e": -0.09, "segregation_energy_eV": 1.04}}, {"form": "in place of Si, 1.1 Å from the plane", "such_places_per_nm2": 2.65, "r²SCAN": {"site_without_the_guest": {"neighbours": "3 Ni at a mean 2.36 Å, 4 Si at a mean 2.49 Å and 3 C at a mean 3.50 Å", "Voronoi_volume_A3": 14.9}, "guest_to_neighbours_A": {"Si": [2.29, 2.29, 2.34, 2.63], "Ni": [2.36, 2.53, 2.54], "C": [2.8]}, "guest_Voronoi_volume_A3": 14.1, "largest_move_of_the_host_A": 0.28, "guest_Bader_charge_e": -0.25, "segregation_energy_eV": 1.06}}, {"form": "in place of Si, 1.2 Å from the plane (the roomiest site)", "such_places_per_nm2": 2.65, "r²SCAN": {"site_without_the_guest": {"neighbours": "3 Ni at a mean 2.34 Å and 4 Si at a mean 2.56 Å", "Voronoi_volume_A3": 15.6}, "guest_to_neighbours_A": {"Si": [2.29, 2.35, 2.5, 2.58], "Ni": [2.38, 2.38, 2.45]}, "guest_Voronoi_volume_A3": 14.7, "largest_move_of_the_host_A": 0.2, "guest_Bader_charge_e": -0.26, "segregation_energy_eV": 1.96}}], "lowest_form": {"segregation_energy_eV": {"r²SCAN": 0.48, "PBEsol": 0.3, "RPBE": 0.15}, "agreement": "The methods agree on the sign. In r²SCAN, PBEsol and RPBE the guest prefers the bulk. They span 0.33 eV, or 69% of the largest."}, "cohesion": {"method": "The cell is parted between its two materials by 13 Å of vacuum, with a dipole correction, and relaxed. The change in the work of separation is the guest's energy on the faces less that in its lowest form at the interface (Rice and Wang's measure), so a positive one strengthens it and a negative one embrittles it. This is ideal brittle parting, with no plasticity, and it matters only as far as the guest gathers there. r²SCAN relaxed 4 of the potential's forms on the faces. The two materials stay joined at the cell's second interface.", "lab_check": "This sort missed its lab check, of the sign of a guest's effect on adhesion. With the guest in the lowest form that counted on either face, r²SCAN (in some cases r²SCAN+rVV10) had the right sign in 12 of 13 cases where it lowers a measured adhesion, and in 6 of 11 where it raises one (3 of 11 before we found values on oxides' faces unsound, and stopped counting them). With the guest kept on the wire's face those were 9 of 13 and 9 of 11. Most of the measurements are loose, and a bare face can be far more reactive than a real one.", "doubts": ["Some of these results are doubtful; see the notes after them."], "with_the_guest_on_the_face_of_the_wire": {"form": "in place of Si, 1.7 Å beneath the outermost plane of the face of NiSi2", "r²SCAN": {"site_without_the_guest": {"neighbours": "4 Ni at a mean 2.33 Å and 6 Si at a mean 2.66 Å", "Voronoi_volume_A3": 13.7}, "guest_to_neighbours_A": {"Si": [2.43, 2.43, 2.44, 2.5, 2.5, 2.51], "Ni": [2.45, 2.5, 2.5, 2.5]}, "guest_Voronoi_volume_A3": 12.6, "largest_move_of_the_host_A": 0.21, "guest_Bader_charge_e": -0.16, "change_in_work_function_eV": 0.13, "segregation_energy_eV": 0.28}, "change_in_work_of_separation_eV_per_guest": {"r²SCAN": -0.2, "PBEsol": -0.23, "RPBE": -0.18}, "at_this_coverage": {"r²SCAN": {"J_m2": -0.03, "percent_of_the_clean_work": -1.1}}, "agreement": "The methods agree on the sign. In r²SCAN, PBEsol and RPBE it lowers the work of this parting, which may not be the easiest. They span 0.05 eV, or 22% of the largest."}, "with_the_guest_on_the_face_of_the_other_material": "No form there counted, so there's no value, though that parting may be the easier one.", "notes_on_the_results": {"doubts": ["In r²SCAN, PBEsol and RPBE, on the faces, the cell without the guest is magnetic, and the guest can change its moments.", "The clean NiSi2 parts more easily within itself, so this isn't where the joint would break, and its own atoms may also gain by staying on the other face."]}}, "structure": {"about": "The lowest form at the interface, relaxed in r²SCAN, in Å, from the guest outwards. The interface is normal to z.", "cell": [[11.424, 0.0, 0.0], [-5.712, 9.894, 0.0], [0.0, 0.0, 22.908]], "atoms": "Ni 0.00 0.00 0.00; Si -1.41 1.08 1.44; Si -1.74 -0.85 -1.29; Si 1.88 -0.83 -1.27; Si 0.13 -1.96 1.46; Ni 0.15 0.21 -2.43; Ni 2.05 -0.91 1.09; Ni 0.18 2.45 0.66; Ni -1.90 -1.22 1.21; Si 0.13 2.28 -1.52; Si 2.03 1.37 1.45; Si 0.10 -1.99 -2.93; Si -1.78 -3.21 0.14; Si 2.07 -3.06 0.20; Si -1.76 1.33 -3.06; Si 3.88 0.26 0.13; Si 2.02 1.33 -3.12; Si -1.70 3.58 0.15; Si -0.73 1.07 3.76; Si -3.66 0.22 1.58; Si 2.03 3.51 0.00; Si 1.55 -1.25 3.64; Ni -1.74 -3.14 -2.20; Ni 2.02 -3.07 -2.13; Ni -3.53 2.40 0.84; Ni -3.65 0.20 -2.40; Ni 0.25 -4.25 1.06; C -0.19 -0.70 4.34; Si 0.15 -4.20 -1.34; Si -1.50 -1.95 3.70; Ni 3.86 0.22 -2.22; Ni -1.74 3.56 -2.20; Si -3.64 2.33 -1.45; Ni 2.00 3.49 -2.34; Si 0.14 0.22 -4.65; Si 4.00 -1.76 1.68; Ni 3.94 2.50 0.61; Si -3.91 -2.21 1.60; Si 2.39 1.73 3.77; Si 0.17 4.56 1.50; Si 3.92 2.44 -1.60; C 0.64 2.30 4.38; Si -3.66 -2.00 -3.00; C 2.86 -0.04 4.38; Si 3.91 -1.94 -2.91; C -2.47 1.59 4.41; Si -3.74 0.25 3.89; Si 0.13 4.61 -3.08; Si 0.23 4.09 3.81; C 1.99 -3.06 4.26; Ni 0.09 -2.01 -5.24; Si 0.63 -4.32 3.63; C -3.23 -1.50 4.46; Ni 3.98 -4.01 1.08; Si 2.02 -3.08 -4.46; Si -1.82 -3.10 -4.55; C -1.09 -3.77 4.33; Si -2.93 3.36 3.78; Ni -1.72 1.33 -5.44; Si 3.93 -4.15 -1.34; Ni 5.82 -0.74 0.83; Si -3.49 4.52 1.65; Si -3.68 0.22 -4.68; Si -1.75 3.49 -4.55; Ni 2.05 1.37 -5.47; Si 4.60 -0.64 3.81; Si 3.91 0.26 -4.56; Si -5.66 1.57 1.53; Si 5.88 -0.82 -1.46; Si 2.00 3.51 -4.64; Si -0.19 -0.74 6.24; Si 1.98 -0.90 -5.96; Si 3.78 -3.59 3.66; Si -1.81 -0.92 -6.08; C 3.73 2.99 4.37; Si -5.59 1.32 -3.01; Si -5.48 3.52 0.10; C -1.54 4.56 4.39; Si 5.80 -2.98 0.09; Si -3.66 4.61 -2.91; Si 0.65 2.28 6.29; Si 0.13 2.41 -6.35; Ni 3.91 -1.94 -5.21; Ni -3.74 -2.05 -5.39; Si 2.86 -0.03 6.28; Si -2.43 1.55 6.29; Ni 5.79 -3.07 -2.25; Ni -5.57 3.54 -2.24; C 1.11 0.50 6.89; Ni 0.14 4.58 -5.44; C -5.52 0.66 4.44; C -1.94 -0.23 6.86; C 5.11 -2.37 4.41; Si 1.99 -3.06 6.21; Si -3.25 -1.53 6.32; Si 0.14 -4.21 -5.96; C 0.25 -2.53 6.86; Si -1.08 -3.79 6.25; C -4.70 3.79 4.36; Si -5.94 2.42 3.79; Si -3.67 2.43 -6.09; C -1.10 2.80 6.91; C 3.31 -1.82 6.88; Ni -3.66 4.60 -5.21; Si 3.94 2.46 -6.35; Si 0.05 -2.08 -7.60; Si 3.74 3.01 6.28; Ni -5.64 1.39 -5.38; Si -1.54 4.56 6.29; C 1.99 3.54 6.90; Si 5.81 -3.09 -4.57; Si -5.61 3.54 -4.56; Si -1.71 1.17 -7.87; C -2.82 -3.31 6.91; C 4.17 1.23 6.91; Si 2.03 1.35 -7.80; Si 3.92 -4.13 -5.96; C -4.21 2.03 6.86; Si 6.90 -2.76 3.84; Si -5.51 0.71 6.31; Ni 1.87 -0.90 -8.15; Si 5.08 -2.34 6.29; Si 5.80 -0.84 -6.08; C -5.04 -1.07 6.88; Ni -1.90 -1.09 -8.31; Si -4.65 3.80 6.26; Si 3.82 -1.86 -7.60; C 2.40 -4.83 6.87; Ni 7.65 -4.22 0.59; Si 1.11 0.50 8.80; Si 7.71 -4.20 -1.61; Si -1.94 -0.23 8.74; Si -3.91 -1.96 -7.87; Si -7.60 4.61 1.48; Si 0.09 4.60 -7.80; Ni 0.18 2.32 -8.77; Si 0.25 -2.53 8.78; Si -0.01 -0.16 -9.19; Ni 0.19 -4.25 -8.15; Si -1.11 2.79 8.80; Si -7.51 4.60 -3.07; Ni -3.47 2.47 -8.31; C -0.64 1.04 9.40; Si 3.32 -1.82 8.79; Si -3.59 4.65 -7.60; C 1.58 -1.27 9.42; C 7.30 -4.57 4.39; Si 1.99 3.53 8.80; C -1.50 -1.99 9.38; Si -5.53 1.50 -7.87; C 5.51 -4.09 6.91; Si 2.00 -3.06 -9.08; Si -2.81 -3.30 8.80; Si 4.18 1.23 8.80; Si 3.62 0.17 -9.19; C 2.43 1.75 9.42; Si -1.61 -3.27 -9.19; Si -4.20 2.02 8.74; Ni 3.93 -4.03 -8.15; C -3.72 0.24 9.22; Ni 3.95 2.56 -8.77; Ni 5.65 -0.67 -8.31; Si -1.73 3.81 -9.19; Si -8.08 4.79 3.79; Si -5.03 -1.06 8.75; Si -3.72 0.24 -9.46; Si 2.00 3.53 -9.41; C 0.23 4.05 9.42; Si 2.40 -4.83 8.79; C -6.38 4.31 6.88; C -2.90 3.28 9.38; C 0.65 -4.31 9.42; Ni -7.56 4.61 -5.42; C 4.66 -0.57 9.39; Si 7.28 -4.58 6.30; C 3.74 -3.60 9.42; Si 7.69 -4.17 -6.35; C -0.14 -0.67 -11.02; Si 5.51 -2.78 -9.19; Si 5.51 -4.08 8.81; Si -5.23 3.64 -9.19; C 0.71 2.31 -10.95; Si -0.68 1.06 11.31; C -5.95 2.51 9.40; C 3.03 -0.01 -11.01; C -2.49 1.42 -11.12; Si 1.62 -1.25 11.34; Si -1.54 -1.91 11.29; C 2.00 -3.06 -10.98; Si -3.72 0.24 11.05; C -1.16 -3.70 -11.01; Si -6.37 4.30 8.79; C -3.30 -1.42 -11.12; Si 2.46 1.74 11.31; Si -7.55 4.65 -7.80; C 3.70 3.03 -10.95; C -1.59 4.41 -11.01; C 6.86 -2.83 9.40; Si 0.21 4.03 11.31; Si -2.94 3.20 11.29; Si 0.61 -4.29 11.34; Si 4.76 -0.58 11.29; Ni 7.57 -4.18 -8.77; C -5.36 0.70 -11.12; C 5.14 -2.41 -11.02; Si 3.75 -3.65 11.34; C -4.72 3.79 -11.02; Si -5.95 2.45 11.31; C -8.11 4.81 9.42; Si 6.90 -2.81 11.31; C 7.29 -4.64 -10.95; Si -8.11 4.83 11.31"}, "run_times": ["relaxations with the learned potential PET-MAD, which propose the guest's sites, 3 runs (96 to 212 atoms): 39 to 516 s each on 16 vCPUs (AMD EPYC).", "r²SCAN relaxation, 4 runs (96 to 212 atoms): 52 to 449 s each on 8 vCPUs (AMD EPYC).", "r²SCAN single point, with a search for lower electronic states, in the DFT code (96 atoms): 416 s on 8 vCPUs (AMD EPYC).", "r²SCAN single point, with a search for lower electronic states, in the DFT code, 6 runs (96 to 212 atoms): 21 to 48 s each on one H200.", "PBEsol stresses of the perfect crystal, for its lattice, in the DFT code (3 atoms): 6 s on 16 vCPUs (AMD EPYC).", "PBEsol single point, with a search for lower electronic states, in the DFT code, 2 runs (96 atoms): 225 to 268 s each on 8 vCPUs (AMD EPYC, Intel Xeon).", "RPBE stresses of the perfect crystal, for its lattice, in the DFT code (3 atoms): 6 s on 16 vCPUs (AMD EPYC).", "RPBE single point, with a search for lower electronic states, in the DFT code, 2 runs (96 atoms): 258 to 270 s each on 8 vCPUs (AMD EPYC).", "r²SCAN relaxation, 13 runs (212 atoms): 225 to 1,486 s each on 16 vCPUs (AMD EPYC).", "r²SCAN single point, with a search for lower electronic states, in the DFT code (212 atoms): 875 s on 16 vCPUs (AMD EPYC).", "r²SCAN single point, with a search for lower electronic states, in the DFT code, 8 runs (212 atoms): 259 to 2,021 s each on 32 vCPUs (AMD EPYC).", "PBEsol single point, with a search for lower electronic states, in the DFT code, 2 runs (212 atoms): 410 to 421 s each on 16 vCPUs (AMD EPYC).", "RPBE single point, with a search for lower electronic states, in the DFT code, 2 runs (212 atoms): 365 to 445 s each on 16 vCPUs (Intel Xeon).", "r²SCAN relaxation, 3 runs (212 atoms): 19 to 23 s each on one H200.", "PBEsol single point, with a search for lower electronic states, in the DFT code, 3 runs (212 atoms): 25 to 27 s each on one H200.", "RPBE single point, with a search for lower electronic states, in the DFT code, 3 runs (212 atoms): 23 to 32 s each on one H200."]}